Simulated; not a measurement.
{"formula": "CrIrO4", "space_group": "I4_1md", "property": "orbital make-up of the electronic states", "method": {"name": "r²SCAN+U (U = 1 eV on Cr), with Löwdin's projections of the states", "program": "our DFT code", "known_error": "In our tests on eleven compounds of Cr to Ni, VASP's U, which acts on other orbitals than our DFT code's, gave the d states 1 to 9 points more of the valence edge, in one made the lowest empty state another band's, and moved the d states' centre up by up to 0.4 eV and the anion's p down by up to 0.6 in the five where those were compared, while another choice of orbitals often changes a share by 10 to 60% of itself."}, "notes": ["Our DFT code projects the states on free atoms' orbitals, made orthogonal by Löwdin's method, and our own script averages over energy, so counts and shares are approximate.", "A shell's centre is the mean energy of the middle 80% of its filled states, over all its element's atoms, and its marks are the means around their 10% and 90% points. Its count includes its share of the bonds, so a formally empty shell has one too.", "What a shell has below the lowest energy that is counted, as in the 2s bands of N, O and F, is left out, so its count can be short.", "Energies are from the Fermi level, and states are counted down to −12 eV. A shell may have gaps between its marks, so its centre is a mean and needn't be a level. Weight in a distant band can pull a mark far out, and the centre too.", "The U lowers the filled states of the shell that it acts on and raises the empty ones, so these figures depend on its size.", "Densities of states are of both spins, and are converged to about 5%, except beside narrow peaks and in dips. Those at the Fermi level are averaged over about 0.1 eV, so beside a steep edge they take in its tail.", "The rest of the states lies in shells that aren't named, such as most elements' outer s, or in no orbital, as between the atoms. Most metals' empty p shells aren't projected on, so their neighbours' counts and shares take in part of that weight.", "These states are calculated without spin–orbit coupling, which would split Ir 5d.", "The remaining notes are on the crystal's structure and ground state.", "A non-collinear magnetic order, of which none was calculated, may be lower.", "The magnetic orders were compared without spin–orbit coupling, which is strong on Ir, and can change which is lowest.", "r²SCAN+U can choose the wrong magnetic order, or give one to a crystal that really has none."], "caution": "The crystal's structure or ground state is in some doubt; see the notes after the results.", "structure": {"cell": {"a": 6.331, "c": 6.099}, "sites": [["Cr", "4a", 0, 0, 0], ["Ir", "4a", 0, 0, 0.4921], ["O", "8b", 0, 0.1956, 0.2426], ["O", "8b", 0, 0.1952, 0.7468]], "relaxed_in": "r²SCAN+U (U = 1 eV on Cr)", "starting_structure": "a calculated one from the Alexandria database"}, "values": {"filled_shells": {"Cr 3d": {"electrons_per_atom": 4.0, "centre_eV": -3.18, "lower_mark_eV": -6.7, "upper_mark_eV": -1.0}, "Ir 5d": {"electrons_per_atom": 6.5, "centre_eV": -4.07, "lower_mark_eV": -7.9, "upper_mark_eV": -0.8}, "O 2p": {"electrons_per_atom": 4.9, "centre_eV": -4.67, "lower_mark_eV": -7.6, "upper_mark_eV": -1.6}}, "states_at_the_fermi_level_per_eV_per_atom": 0.33, "mean_states_per_eV_per_atom_in_ranges_from_the_fermi_level": {"−1.5 to 0 eV": 0.54, "−0.3 to 0 eV": 0.29, "0 to 0.3 eV": 0.38, "0 to 1.5 eV": 0.22}, "shares_at_the_fermi_level_percent": {"O 2p": 47, "Ir 5d": 35, "Cr 3d": 16, "the rest": 3}, "states_at_the_fermi_level_per_eV_per_atom_of_its_element": {"Cr 3d": 0.32, "Ir 5d": 0.7, "O 2p": 0.24}}, "ground_state": {"method": "r²SCAN+U", "program": "our DFT code", "energy_above_hull_meV_per_atom": 0, "magnetic_order": "antiferromagnetic"}, "notes_on_the_results": {"notes": ["Within 1.5 eV of the Fermi level the density of states, per eV and atom and averaged over about 0.1 eV, is highest (0.95) at −1.30 eV. It stays above half of that from −1.93 to −0.58 eV, which reaches beyond those 1.5 eV. Within 1.5 eV of the Fermi level it is lowest (0.000) at +1.40 eV.", "The remaining notes are on the crystal's structure and ground state.", "The electrons with a U may settle in several states, and this is the lowest that a search found in this cell.", "The crystal comes out as a metal with its U, which suits insulators: a U favours moments, and an order of charges or orbitals that would open a gap can be missed.", "Spin–orbit coupling takes the ground state's density of states at the Fermi level from 0.33 to 0.41 per eV per atom."]}, "run_times": {"this_property": ["Our DFT code, r²SCAN+U single point with density of states (24 atoms, 196 k-points, 1,352-point k-mesh for the density of states, spin-polarised): 5.6 min on 16 vCPUs (Intel Xeon)."]}}